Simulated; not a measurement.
{"formula": "TbOCl", "space_group": "P4/nmm", "property": "Seebeck coefficient against doping and temperature", "of": {"carriers": "holes"}, "method": {"name": "Boltzmann equation at a constant relaxation time, on HSE06's bands without spin–orbit coupling, as our own script fitted them to its levels and r²SCAN's", "program": "Our DFT code and BoltzTraP2 26.3.1", "known_error": "In our only tests with gaps over 1 eV in r²SCAN, on three oxides and TiCoSb, whose gaps reach 2.2 eV, it fell short of all 14 measured coefficients, typically by a third. Those tests were with spin–orbit coupling."}, "notes": ["BoltzTraP2 interpolated the bands from 225 k-points that symmetry leaves distinct, and misses further points near the edges by about 2 meV.", "Each mass is that of one parabolic band with as many holes and the same conductivity or Seebeck coefficient.", "The values without an axis are for grains of all orientations side by side.", "While one sign of carrier conducts, the coefficient depends on how the relaxation time changes with energy, and not on its length. The second set of values has scattering in proportion to the density of states, which in doped crystals missed measurements by more, nearly always falling short, and sometimes had the wrong sign.", "Doping only moves the Fermi level in the static crystal's bands, which is crude at 10²¹ per cm³. Phonon drag and polarons are left out, and whether the crystal can be so doped or so heated isn't calculated.", "The remaining notes are on the crystal's structure and ground state.", "Tb is calculated as trivalent, with its 4f electrons held in the core, so their moment and levels are left out. Its PAW file is pslibrary's, regenerated with an added f projector that was set by agreement with VASP.", "Tb's filled 4f level can really lie above the anions' bands, and narrow the gap greatly.", "The gap in r²SCAN is usually too narrow, unless a real 4f level lies inside it."], "caution": "Some of these results are doubtful; see the notes after them.", "values": {"net_doping_per_cm3": [1e+18, 1e+19, 1e+20, 1e+21], "seebeck_coefficient_microvolt_per_K": {"300 K": [670, 472, 280, 136], "600 K": [794, 596, 399, 216], "900 K": [850, 651, 453, 260]}, "seebeck_coefficient_with_scattering_by_density_of_states_microvolt_per_K": {"300 K": [590, 392, 200, 48], "600 K": [700, 502, 306, 133], "900 K": [772, 573, 376, 191]}, "seebeck_coefficient_by_axis_microvolt_per_K": {"a": {"300 K": [670, 472, 280, 135], "600 K": [793, 595, 399, 215], "900 K": [848, 650, 452, 259]}, "c": {"300 K": [669, 472, 281, 138], "600 K": [795, 597, 400, 217], "900 K": [855, 656, 459, 266]}}, "conductivity_over_relaxation_time_1e18_per_ohm_m_s": {"300 K": [0.02, 0.2, 1.9, 17], "600 K": [0.016, 0.16, 1.6, 15], "900 K": [0.014, 0.14, 1.4, 13]}, "conductivity_over_relaxation_time_by_axis_1e18_per_ohm_m_s": {"a": {"300 K": [0.023, 0.23, 2.3, 20], "600 K": [0.019, 0.19, 1.9, 18], "900 K": [0.016, 0.16, 1.6, 16]}, "c": {"300 K": [0.012, 0.12, 1.2, 11], "600 K": [0.01, 0.1, 1.0, 9.7], "900 K": [0.0089, 0.089, 0.89, 8.6]}}, "fermi_level_below_the_valence_band_top_eV": {"300 K": [-0.13, -0.07, -0.01, 0.08], "600 K": [-0.34, -0.22, -0.1, 0.04], "900 K": [-0.57, -0.39, -0.21, -0.02]}, "conductivity_mass_in_electron_masses": {"300 K": [1.4, 1.4, 1.5, 1.6], "600 K": [1.7, 1.7, 1.8, 1.9], "900 K": [2.0, 2.0, 2.1, 2.1]}, "seebeck_mass_in_electron_masses": {"300 K": [3.9, 3.9, 4.0, 5.3], "600 K": [5.1, 5.1, 5.2, 5.5], "900 K": [5.3, 5.3, 5.3, 5.3]}, "highest_power_factor_over_relaxation_time_1e10_W_per_m_K2_s": {"300 K": 32, "600 K": 70, "900 K": 90}, "doping_at_that_power_factor_per_cm3": {"300 K": 1e+21, "600 K": 1e+21, "900 K": 1e+21}, "seebeck_coefficient_at_that_power_factor_microvolt_per_K": {"300 K": 136, "600 K": 216, "900 K": 260}, "gap_of_these_bands_eV": 6.42}, "structure": {"origin_choice": 2, "cell": {"a": 3.903, "c": 6.687}, "sites": [["Tb", "2c", 0.25, 0.25, 0.1687], ["O", "2a", 0.75, 0.25, 0], ["Cl", "2c", 0.25, 0.25, 0.6293]], "relaxed_in": "r²SCAN", "starting_structure": "a calculated one from the Open Quantum Materials Database"}, "ground_state": {"method": "r²SCAN", "program": "our DFT code", "energy_above_hull_meV_per_atom": 0, "magnetic_order_without_4f_moments": "none"}, "notes_on_the_results": {"notes": ["The bands are r²SCAN's, corrected by a fit to HSE06's own levels at 60 k-points. Near the edges the fit misses a point that is left out of it by about 7 meV, on average.", "The bands have a gap of 6.42 eV, against a gap of 5.55 eV in r²SCAN. The 4f electrons of Tb are held in the core. That leaves out their moments, which would scatter the carriers, and their levels, which may lie in the gap and trap them.", "Within 0.3 eV of their top, the valence bands have maxima at Γ (one valley, shared by 2 bands), at a point near k = (0.32, 0, 0.5) (4 valleys, 0.09 eV lower), at a point near k = (0.24, 0, 0.5) (4 valleys, 0.14 eV lower) and at a point near k = (0.14, 0.14, 0.5) (4 valleys, 0.29 eV lower). Here k is in the reciprocal axes of the conventional cell. Valleys with a barrier of under 15 meV between them count as one.", "These bands leave out spin–orbit coupling, which our DFT code can't give with the PAW files that we made to hold 4f in the core. It would change the coefficient wherever it splits or moves a band's edge, and may well split the holes', which several bands share. In VASP's r²SCAN, the bands have a gap of 5.51 eV with it, and a gap of 5.58 eV without.", "The highest power factor is sought among the dopings of 10¹⁷ to 10²¹ per cm³ that give the coefficient the carriers' own sign, and leave the Fermi level within 0.5 eV of the gap. At 300, 600 and 900 K it is still rising at one of those limits."]}, "run_times": {"this_property": ["Our DFT code, r²SCAN single point with band energies, 5 runs (6 atoms, 96 k-points): from 7 s (bands at 12 k-points) to 11 s (bands at 147 k-points) on 4 vCPUs (Intel Xeon), summing to 43 s.", "Gaussian-process model of a hybrid's correction to the bands, 3 runs: 1 to 2 s each on 4 vCPUs (AMD EPYC), summing to 5 s.", "Our DFT code, HSE06 single point with band energies, 2 runs (6 atoms, 75 k-points, light settings): 62 s (bands at 20 k-points) and 95 s (bands at 28 k-points) on 16 vCPUs (Intel Xeon).", "BoltzTraP2, band interpolation and Boltzmann transport (6 atoms, 9 bands, 225 irreducible k-points): 6 s on 4 vCPUs (AMD EPYC).", "BoltzTraP2, band interpolation and search for valleys (6 atoms, 9 bands, 225 irreducible k-points): 3 s on 4 vCPUs (AMD EPYC).", "Together these used 46 vCPU-minutes."]}}